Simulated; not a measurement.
{"property": "capture of carriers at a defect's level", "host": "θ-Al₂O₃", "formula": "Al2O3", "space_group": "C2/m", "defect": "a vacancy of Al", "symbol": "v_Al", "level": "(-1/-2)", "lies_on": "site 1 of Al's 2 kinds (4 O at a mean 1.77 Å in the crystal)", "method": "Every value is calculated by DFT, and not measured, in our plane-wave PAW DFT code. Each is under its method's name: the screened hybrid HSE06; DD-r²SCAN, which is r²SCAN with a share of 1/ε∞ = 0.332 of unscreened exact exchange; the middle-range hybrid HISS; or plain r²SCAN, whose gap is too narrow. The cell has 190 sites, on r²SCAN's lattice, with one mean-value k-point and smooth cutoffs centred on 510 eV (HSE06 and HISS) and 540 eV (DD-r²SCAN and r²SCAN). Each charge's start came from a search of many sites, shapes and spins in r²SCAN and HSE06, on an earlier build. HSE06 relaxed those starts. To find two states that a downhill path joins, one charge's structure is then given the other charge and relaxed. Each method relaxed both states at those spins, and followed each along the line through the minima, with closed shells kept unpolarised. Lower electronic states were searched for at both minima's structures, and not at the other points. The points take a looser SCF tolerance than the default, which moved a test's energy by under 0.2 meV. Where the carrier leaves its orbital on the defect, the difference of the two curves is extended as a straight line. Levels have Kumagai and Oba's correction (Phys. Rev. B 89, 195205), and count from that method's own band edges. The ions beyond the cell are added, as a second vibration that a point charge displaces, to the relaxation energies, Huang–Rhys factors, light, barriers and cross-sections. Cross-sections follow Alkauskas, Yan and Van de Walle (Phys. Rev. B 90, 075202), on each method's anharmonic curves. All take HSE06's electron–phonon coupling with the bands within 26 meV of the edge, uncorrected for the cell's charge, and a point charge's Sommerfeld factor at HSE06's harmonic mean mass. That analysis is by our own code. There is no spin–orbit coupling, dispersion term, vibrational entropy or narrowing of the gap by vibrations.", "lab_check": {"result": "This kind missed most of the marks that were set before it was compared with measurements. Only its levels passed. The figures are HSE06's, mostly for Si, Ge and GaN, and no gate oxide or silicon nitride was checked.", "levels": "Passed in HSE06 and DD-r²SCAN, and missed in the other two. 55 of 57 were found, and missed by 0.13 eV on average (10% of the gap), and by up to 0.67. DD-r²SCAN's missed by 0.13, HISS's by 0.18 and r²SCAN's by 0.28. Differences within a host missed by 0.14 eV, which is 90% of their mean size, though those over 0.2 eV had the right sign in 93% of pairs. The only three in oxides (Ga₂O₃ and ZnO) were all about 0.4 eV too shallow (34 to 71% of their depth). HSE06's gaps of GaN and AlN are 8% too narrow, and the other hybrids' 5 to 16% too wide. Oxides' gaps may be further off.", "relaxation_energies": "Missed. 20 were too large by 0.17 eV on average (53% of the measured mean), as an offset and not a factor, and the other hybrids' were larger still. In GaN about 0.07 eV of that comes from how the measured ones are defined. Changes within a host were good to 28%, and those over 0.1 eV had the right sign in 96% of pairs. Ten phonon energies were 37% too low, largely as they leave out the ions beyond the cell.", "light": "Missed. All 16 energies were too low, by 0.45 eV on average (17%; DD-r²SCAN's missed by 12% and HISS's by 11%) and by up to 1.3 in ZnO, though changes over 0.2 eV within a host all had the right sign. Ten widths in GaN were within 11% on average, but their order was unreliable.", "cross_sections": "Missed badly. 30 of 44 got a value. The 16 that release under three times their relaxation energy were off by a median factor of 10, and by up to 10⁵. The other 14 were off by a median factor of about 6,000, and by up to 10¹⁰ or more, nearly all too low, as were all 7 at attractive centres.", "barriers": "Missed. The cross-sections' own had a value for only 11, which missed by 0.02 eV on average, or as much as their size. Of the 16 classical barriers on the curves, 8 were under 0.1 eV, and the rest were 0.12 to 2.3 eV. So a high barrier or a small cross-section here doesn't show that the real capture is slow."}, "known_error": "A random sample, of 69 levels of 25 defects, was repeated in HSE06 in a cell about twice as large, at one k-point. In gaps over 2 eV the levels moved by 0.3% of the gap on average, the relaxation energies by 1.5% of their mean and the barriers by 5% of theirs. In narrower gaps those were 1.3%, 7% and 27%, the last mostly in a few cases. Cross-sections typically moved under twofold, but at worst by over 10⁵ (in Ge). By the later, fuller set of those repeats, about one in nine distances between the minima, and one in seven Huang–Rhys factors, moved by 10% or more. Searching 26 crossings in all coordinates changed their barriers by about 20% of their mean, and lowered 5 by over 0.1 eV. In a small cell, VASP's HSE06 repeated 172 sums of the two relaxation energies to 0.3% of their mean in the wider gaps, and to 0.5% in the narrower. In one more it ended in another electronic state, and was 55% higher. A barrier that rests on an extended curve is rough. Searching 61 defects again, with three times the random moves, found a lower state at 7 of their 183 stable charges (4%).", "definitions": "Q is the mass-weighted distance along the straight line from the higher charge's minimum (x = 0) to the lower's (x = 1). A charge's relaxation energy is its energy at the other's structure above its own minimum. Its phonon energy is from the cell's curvature along Q about that minimum, and its Huang–Rhys factor counts the phonons in its relaxation. A barrier on the curves is the least classical energy at which the two states meet, with the carrier at its band's edge. Tunnelling or a crossing off the line can make a real activation energy far lower, and a repulsive centre's field adds to it. Marcus's is (released − λ)²/4λ, for the mean relaxation energy λ, where the two are within twofold. A capture is inverted if it releases more than the final charge's relaxation energy. Light's energies are vertical ones, between the level and that band's edge. They're given where they lie in the gap and both charges keep the carrier on the defect, and don't show that it glows. A width is at half height, for a Gaussian. It takes one vibration along the line for all those in the cell, and so is narrower than they would give wherever soft and stiff ones both take part. A cross-section is for direct capture by many phonons alone, into one final structure, and is the coefficient over √(3kT/m), with the density-of-states mass. It leaves out capture through excited or hydrogen-like states, other vibrations, Auger capture and light, so a real one can be far larger. The carrier is taken to be in its band, though many oxides trap holes by themselves. A host's atom between the sites, with an empty site beside it, has sometimes just swung aside by about 1 Å, with its bonds whole. A small v is a vacancy.", "notes_with_values_in_HSE06_unless_they_name_another_method": ["Some of these results are doubtful; see the notes after them."], "band_gap_eV": {"HSE06": 6.58, "DD-r²SCAN": 8.65, "HISS": 7.84, "r²SCAN": 5.57}, "level_above_valence_band_eV": {"HSE06": 1.56, "DD-r²SCAN": 2.78, "HISS": 2.18, "r²SCAN": 0.86}, "distance_between_the_minima_u½Å": {"HSE06": 1.54, "DD-r²SCAN": 1.62, "HISS": 1.62, "r²SCAN": 1.13}, "longest_move_of_an_atom_Å": {"HSE06": 0.13, "DD-r²SCAN": 0.14, "HISS": 0.14, "r²SCAN": 0.09}, "part_of_each_relaxation_energy_from_ions_beyond_the_cell_eV": 0.37, "states": [{"charge": -1, "net_spin_μB": 2, "structure_in_HSE06": "One Al lies between the sites, with 6 O at 1.84 to 1.97 Å. One Al lies between the sites, with 6 O at 1.81 to 2.06 Å. A 4-fold site of Al is empty, 1.68 Å from the Al and 4.49 Å from the Al. A 4-fold site of Al is empty, 1.81 Å from the Al and 1.90 Å from the Al. A 4-fold site of Al is empty, 4.39 Å from the Al and 1.59 Å from the Al. Those two atoms are 3.03 Å apart.", "relaxation_is_a_rough_one_from_an_extended_curve_in": "r²SCAN", "relaxation_energy_eV": {"HSE06": 1.13, "DD-r²SCAN": 1.61, "HISS": 1.59, "r²SCAN": 0.71}, "phonon_energy_meV": {"HSE06": 60, "DD-r²SCAN": 63, "HISS": 63, "r²SCAN": 47}, "Huang_Rhys_factor": {"HSE06": 16.0, "DD-r²SCAN": 23.0, "HISS": 23.0, "r²SCAN": 11.0}}, {"charge": -2, "net_spin_μB": 1, "structure_in_HSE06": "One Al lies between the sites, with 6 O at 1.84 to 1.96 Å. One Al lies between the sites, with 6 O at 1.81 to 2.08 Å. A 4-fold site of Al is empty, 1.68 Å from the Al and 4.51 Å from the Al. A 4-fold site of Al is empty, 1.80 Å from the Al and 1.93 Å from the Al. A 4-fold site of Al is empty, 4.39 Å from the Al and 1.57 Å from the Al. Those two atoms are 3.05 Å apart.", "relaxation_energy_eV": {"HSE06": 1.52, "DD-r²SCAN": 1.7, "HISS": 1.7, "r²SCAN": 0.9}, "phonon_energy_meV": {"HSE06": 67, "DD-r²SCAN": 68, "HISS": 68, "r²SCAN": 67}, "Huang_Rhys_factor": {"HSE06": 21.0, "DD-r²SCAN": 23.0, "HISS": 23.0, "r²SCAN": 11.0}}], "electron_capture": {"reaction": "v_Al(-1) + e⁻ → v_Al(-2)", "centre": "repulsive", "energy_released_eV": {"HSE06": 5.01, "DD-r²SCAN": 5.87, "HISS": 5.65, "r²SCAN": 4.7}, "barrier_rests_on_an_extended_curve_in": "HSE06, DD-r²SCAN, HISS and r²SCAN", "barrier_on_the_curves_eV": {"DD-r²SCAN": "over 2.5", "r²SCAN": "over 2.5"}, "Marcus's_barrier_eV": {"HSE06": "over 2.5", "DD-r²SCAN": "over 2.5", "HISS": 2.45, "r²SCAN": "over 2.5"}, "emitted_light_eV": {"HSE06": 3.49, "DD-r²SCAN": 4.17, "HISS": 3.95, "r²SCAN": 3.81}, "its_width_at_0_K_eV": {"HSE06": 0.74, "DD-r²SCAN": 0.82, "HISS": 0.82, "r²SCAN": 0.61}, "absorbed_light_that_frees_the_carrier_eV": {"HSE06": 6.15, "DD-r²SCAN": 7.48, "HISS": 7.24}, "doubts_on_the_cross_section": "In HSE06 the capture releases over three times its relaxation energy, where one vibration gives far too little, and other routes usually take over.", "direct_multiphonon_cross_section_at_300_K_cm²": {"HSE06": "under 1e-24", "DD-r²SCAN": "under 1e-24", "HISS": "under 1e-24", "r²SCAN": "under 1e-24"}, "in_HSE06": {"coupling_eV_per_u½Å": 0.0001, "coupling_taken_at": "v_Al(-2)", "Sommerfeld_factor_at_300_K": 0.0049}}, "hole_capture": {"reaction": "v_Al(-2) + h⁺ → v_Al(-1)", "centre": "attractive", "energy_released_eV": {"HSE06": 1.56, "DD-r²SCAN": 2.78, "HISS": 2.18, "r²SCAN": 0.86}, "barrier_rests_on_an_extended_curve_in": "HSE06, DD-r²SCAN, HISS and r²SCAN", "barrier_on_the_curves_eV": {"HSE06": 0.08, "HISS": 0.08, "r²SCAN": 0.01}, "Marcus's_barrier_eV": {"HSE06": 0.01, "DD-r²SCAN": 0.19, "HISS": 0.04, "r²SCAN": 0.0}, "emitted_light_eV": {"HSE06": 0.43, "DD-r²SCAN": 1.17, "HISS": 0.6}, "its_width_at_0_K_eV": {"DD-r²SCAN": 0.76}, "absorbed_light_that_frees_the_carrier_eV": {"HSE06": 3.09, "DD-r²SCAN": 4.48, "HISS": 3.88, "r²SCAN": 1.76}, "doubts_on_the_cross_section": "With the coupling at v_Al(-2) instead, HSE06 gives 7.1e-14 cm². A value over 6.5e-15 cm² passes what s-wave scattering allows at 300 K, so it only shows that the capture is very fast.", "direct_multiphonon_cross_section_at_300_K_cm²": {"HSE06": 7.8e-13, "DD-r²SCAN": 2.6e-14, "HISS": 6.6e-13, "r²SCAN": 1.5e-12}, "its_range_among_the_hybrids_in_decades": 1.5, "in_HSE06": {"coupling_eV_per_u½Å": 0.053, "coupling_taken_at": "v_Al(-1)", "Sommerfeld_factor_at_300_K": 78.0, "coefficient_at_300_K_cm³_per_s": 3.6e-06, "cross_section_cm²": {"150 K": 1.5e-12, "450 K": 5.9e-13}, "its_activation_energy_near_300_K_eV": -0.02}}, "agreement_between_methods": {"the_level_lies": {"in the gap's lower half": "HSE06, DD-r²SCAN, HISS and r²SCAN"}, "the_lower_barrier_on_the_curves_is": {"the hole's": "HSE06, DD-r²SCAN, HISS and r²SCAN"}, "the_electron's_capture_is": {"inverted": "HSE06, DD-r²SCAN, HISS and r²SCAN"}, "the_hole's_capture_is": {"inverted": "HSE06, DD-r²SCAN, HISS and r²SCAN"}, "range_of_λ_among_the_hybrids_as_percent_of_its_mean": 21}, "atoms_in_HSE06": {"orbital_that_takes_the_carrier": "By Löwdin's projections at x = 0.5 and one k-point, which can make like atoms differ, it has 69% on O12 (mostly p) and 5% on O13 (mostly p), and 2% on the half of the atoms that is furthest from the defect.", "bonds_and_near_distances_that_change_most_Å_from_-1_to_-2": ["O12–Al5 1.971 → 1.843", "O12–Al4 1.966 → 1.839", "Al3–O12 1.927 → 1.806", "Al3–O14 1.848 → 1.934", "Al5–O16 1.843 → 1.927", "Al4–O15 1.838 → 1.916", "O6–O4 2.840 → 2.879", "O12–O6 3.060 → 3.088", "O12–O4 3.066 → 3.093"], "shortest_distances_between_a_vacancy's_neighbours_Å": ["O–O 2.61 → 2.62 (2.91 in the perfect crystal)", "O–O 2.76 → 2.78 (2.81 in the perfect crystal)", "O–O 2.77 → 2.78 (2.81 in the perfect crystal)", "O–O 2.79 → 2.79 (2.81 in the perfect crystal)", "O–O 2.80 → 2.80 (2.81 in the perfect crystal)", "O–O 2.82 → 2.82 (2.91 in the perfect crystal)"], "columns": "atom | place at x = 0, in Å from the defect's middle | move to x = 1, in Å | moments at x = 0 and 1, in μB | Bader charges likewise", "nearest_atoms": ["Al1 | -0.20 -0.01 1.55 | -0.01 0.00 0.02 | 0.00 0.00 | 2.58 2.58", "Al2 | 0.54 0.01 -1.40 | 0.00 0.00 0.01 | 0.00 0.00 | 2.59 2.59", "O1 | 0.21 1.30 0.01 | 0.00 0.01 -0.01 | 0.00 0.00 | -1.73 -1.73", "O2 | 0.21 -1.31 0.01 | 0.00 0.00 -0.01 | 0.00 0.00 | -1.73 -1.73", "O3 | -1.86 0.00 0.83 | 0.01 0.00 -0.01 | 0.01 0.00 | -1.70 -1.71", "O4 | -0.43 1.41 2.72 | 0.02 0.02 -0.02 | 0.01 0.00 | -1.70 -1.71", "O5 | 0.89 -1.40 -2.54 | -0.01 0.00 0.00 | 0.01 0.01 | -1.71 -1.71", "O6 | -0.43 -1.43 2.72 | 0.03 -0.02 -0.01 | 0.01 0.00 | -1.70 -1.71", "O7 | 0.88 1.42 -2.54 | 0.00 0.01 0.00 | 0.01 0.01 | -1.71 -1.71", "O8 | 1.55 -0.01 2.09 | 0.00 0.00 0.00 | 0.00 0.00 | -1.70 -1.70", "O9 | -1.38 0.00 -1.60 | 0.00 0.00 -0.01 | 0.00 0.00 | -1.72 -1.73", "O10 | -0.58 0.01 -4.76 | 0.00 0.00 0.00 | 0.84 0.83 | -0.94 -0.94", "O11 | 2.49 0.01 -1.12 | 0.00 0.00 0.00 | 0.00 0.00 | -1.72 -1.72", "O12 | -2.87 -0.01 3.90 | 0.01 0.00 0.01 | 0.77 0.00 | -1.01 -1.70", "Al3 | -4.62 0.00 3.08 | 0.13 0.00 0.04 | 0.01 0.00 | 2.59 2.59", "Al4 | -2.90 1.50 5.16 | -0.02 -0.11 -0.06 | 0.01 0.00 | 2.59 2.59", "Al5 | -2.89 -1.53 5.16 | -0.02 0.11 -0.06 | 0.01 0.00 | 2.59 2.59", "O13 | -3.19 -0.02 6.25 | -0.04 0.00 0.08 | 0.05 0.00 | -1.68 -1.71", "O14 | -6.45 0.00 2.82 | 0.05 0.00 0.01 | 0.00 0.00 | -1.72 -1.72", "O15 | -3.20 2.93 6.27 | 0.01 -0.03 -0.02 | 0.00 0.00 | -1.71 -1.71", "O16 | -3.21 -2.96 6.27 | 0.01 0.03 -0.02 | 0.00 0.00 | -1.71 -1.71"]}, "curves_in_HSE06": {"columns": "x | Q in u½Å | the cell's energy in eV above its own minimum, of v_Al(-1) | of v_Al(-2). Brackets mark a point that the curve leaves out, as one charge's electrons are changing their state there or before it, and a dash one that wasn't obtained.", "points": ["-1.59 | -2.46 | 2.598 | –", "-1.17 | -1.80 | 1.398 | –", "-0.76 | -1.18 | 0.600 | (2.417)", "-0.38 | -0.58 | 0.145 | (1.857)", "0.00 | 0.00 | 0.000 | 1.159", "0.25 | 0.39 | 0.063 | 0.670", "0.50 | 0.77 | 0.242 | 0.303", "0.75 | 1.16 | 0.501 | 0.077", "1.00 | 1.54 | 0.767 | 0.000", "1.34 | 2.06 | (1.059) | 0.148", "1.68 | 2.59 | – | 0.611", "2.02 | 3.11 | – | 1.413", "2.36 | 3.64 | – | 2.615"]}, "host_crystal": {"primitive_cell_Å": ["0.0000 2.9100 0.0000", "-1.3533 0.0000 5.4554", "5.9045 -1.4550 -0.0128"], "supercell_matrix": [[4, -1, 0], [1, -1, -2], [3, 2, 1]], "nearest_image_Å": 12.9, "means_over_directions_in_r²SCAN": {"optical_permittivity": 3.01, "static_permittivity": 8.41, "mean_longitudinal_optical_phonon_meV": 105}, "masses_of_one_band_and_valley_in_HSE06": {"electron": {"density_of_states": 0.38, "harmonic_mean": 0.38}, "hole": {"density_of_states": 6.6, "harmonic_mean": 4.1}}}, "notes_on_the_results": {"notes_with_values_in_HSE06_unless_they_name_another_method": ["This v_Al(-1) lies 0.32 eV above the lowest that was found at that charge, and so is metastable. The level between the two charges' lowest states is at 1.88 eV from the valence band's edge."]}, "run_times": ["HSE06 relaxation and search for lower electronic states in our DFT code, 4 runs (189 atoms): 24 to 37 s each on one H100.", "HSE06 in our DFT code: both charges' relaxations, the points of both curves, and the searches for lower electronic states (189 atoms): 190 s on one H100.", "HSE06 relaxation of the perfect supercell, and band edges in the primitive cell, in our DFT code (190 atoms): 13 s on one H100.", "HSE06 electron–phonon couplings with the band edges in our DFT code (189 atoms): 162 s on one H100.", "DD-r²SCAN in our DFT code: both charges' relaxations, the points of both curves, and the searches for lower electronic states (189 atoms): 276 s on one H100.", "DD-r²SCAN relaxation of the perfect supercell, and band edges in the primitive cell, in our DFT code (190 atoms): 14 s on one H100.", "HISS in our DFT code: both charges' relaxations, the points of both curves, and the searches for lower electronic states (189 atoms): 221 s on one H100.", "HISS relaxation of the perfect supercell, and band edges in the primitive cell, in our DFT code (190 atoms): 23 s on one H100.", "r²SCAN in our DFT code: both charges' relaxations, the points of both curves, and the searches for lower electronic states (189 atoms): 909 s on 32 vCPUs (AMD EPYC 9755).", "r²SCAN relaxation of the perfect supercell, and band edges in the primitive cell, in our DFT code (190 atoms): 19 s on 32 vCPUs (AMD EPYC)."]}